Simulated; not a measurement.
{"formula": "ScRh3", "space_group": "Pm-3m", "property": "relaxed structure and ground state", "method": {"name": "r²SCAN0", "program": "dft", "in_general": "The crystal is relaxed with density functional theory in a plane-wave PAW code, using r²SCAN0, a hybrid of r²SCAN with a quarter of exact exchange, with spin. DFT starts from a learned potential's guess (PET-MAD or PET-OMat) where that lies near the starting structure, and from the starting structure too where the guess goes far. A few collinear magnetic orders are tried wherever a moment survives, and the relaxation keeps the starting symmetry unless such an order lowers it. All this is at 0 K, for perfectly ordered crystals, without zero-point energy, spin–orbit coupling, a Hubbard U or long-range dispersion forces. Here r²SCAN relaxes each crystal first and searches its magnetic orders. r²SCAN0 then relaxes it again on a coarser k-mesh, and its energy is corrected to the usual mesh by the change that r²SCAN shows between the two. In HSE06, where we tested it, that leaves an error of about 2 meV per atom in an insulator, and up to 20 in a metal. Where both functionals give a crystal no moments and a gap of over 0.15 eV, and r²SCAN shows that the coarser mesh displaces its structure, that is corrected in the same way."}, "notes": ["r²SCAN0 began from r²SCAN's result, and ran on a coarser k-mesh. Its energy is corrected to the usual mesh by the change that r²SCAN shows between the two, which in a metal leaves it uncertain by 5 to 20 meV per atom."], "structure": {"cell": {"a": 3.867}, "sites": [["Sc", "1a", 0, 0, 0], ["Rh", "3c", 0, 0.5, 0.5]], "relaxed_in": "r²SCAN0", "starting_structure": "a measured one from the Crystallography Open Database", "before_relaxation": {"space_group": "Pm-3m", "cell": {"a": 3.9}, "sites": [["Sc", "1a", 0, 0, 0], ["Rh", "3c", 0, 0.5, 0.5]]}}, "values": {"volume_Å3_per_atom": 14.46, "density_g_per_cm3": 10.15, "formation_energy_eV_per_atom": -0.816, "band_gap_eV": 0.0, "magnetic_order": "none"}, "measured": ["Measured at an unlisted temperature: a = 3.900 Å (Dwight et al., Acta Crystallographica 14, 75, 1961; COD 2310176). The relaxed volume is 2.5% smaller."], "notes_on_the_results": {"notes": ["Relaxed ScRh₃: space group Pm-3m, 4 atoms in the primitive cell, 14.46 Å³ per atom, 10.15 g/cm³", "Neighbours: Sc has 12 Rh at 2.73 Å [cuboctahedron]. Rh has 4 Sc at 2.73 Å and 8 Rh at 2.73 Å [cuboctahedron]. The shortest Sc–Sc distance is 3.87 Å.", "Formation energy: −0.816 eV per atom, from hcp Sc (space group P6_3/mmc, ferromagnetic in the lowest state that our search found in r²SCAN0, unlike the real metal) and fcc Rh (space group Fm-3m).", "Magnetism: no moments. No lower state with moments came from a search in r²SCAN, or from a start with high spins in r²SCAN0.", "r²SCAN had relaxed the crystal to 14.78 Å³ per atom.", "Band gap (r²SCAN0): none, so it is a metal."]}, "run_times": {"this_calculation": ["r²SCAN single point, 18 runs: from 4 s (4 atoms, 500 k-points) to 58 s (8 atoms, 432 k-points, spin-polarised, light settings) on 4 vCPUs (Intel Xeon), summing to 4.2 min.", "r²SCAN relaxation, 2 runs (4 atoms): 9 s (686 k-points, 5 steps) and 29 s (3,456 k-points, 4 steps) on 4 vCPUs (Intel Xeon).", "r²SCAN0 single point, 3 runs (4 atoms, 500 k-points): from 45 s (spin-polarised) to 99 s on 16 vCPUs, summing to 3.3 min.", "r²SCAN0 relaxation (4 atoms, 500 k-points, 5 steps): 69 s on 16 vCPUs (AMD EPYC).", "Together these used 91 vCPU-minutes."]}}